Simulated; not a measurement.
{"material": "PbSnO₃/Ca₀.₅Pb₀.₅HfO₃ on PbSnO₃(001)", "family": "junctions of perovskite oxides", "design": {"substrate": "PbSnO3", "face": "001", "first": "PbSnO3", "second": "Ca0.5Pb0.5HfO3"}, "junction": "PbSnO₃/Ca₀.₅Pb₀.₅HfO₃ on PbSnO₃(001)", "structure": "perovskite", "substrate": "PbSnO₃", "face": "(001)", "method": {"program": "dft", "version": "0.2.0 for most permittivities and relaxations of superlattices", "settings": "PAW at 520 eV. Each layer is relaxed in r²SCAN as a strained bulk crystal. Its band edges are those of a dielectric-dependent hybrid, which is PBE0 with its share of exact exchange set once to the inverse of the layer's electronic permittivity in r²SCAN. r²SCAN adds the shifts from a finer k-mesh and from spin–orbit coupling. The potentials at the atoms of an r²SCAN superlattice line up the two layers, whose middles are held while the interfaces relax, and the barriers are the mean of its two interfaces'."}, "check_against_measurements": {"summary": "The barrier for holes was compared with five measured junctions (Schafranek et al., 2011; Treske et al., 2015; Baniecki et al., 2017; Kim et al., 2019; Hoffmann et al., 2026), which are too few for a verdict. Two of the five are photoemission values that their authors think 0.3 and 0.4 eV too small, and two more junctions were left out since laboratories disagree. Its mean error was 0.58 eV in a value, more than the measured values' mean size of 0.34 eV, and 0.43 eV in a change between two junctions, which beats predicting no change (0.73 eV) only through one of the five. Two barriers calculated as 1.1 eV were measured as 0.16 and 0.30 eV, and one calculated as −0.54 eV as 0.15 eV. HSE06, which hadn't been chosen beforehand, did better on the same five, with 0.37 eV in a value and 0.16 eV in a change. The barrier for electrons did worse than predicting no change, with a mean error of 1.2 eV on six junctions, whose values were derived from valence offsets and gaps, or from tunnelling fits that their authors call underestimates (Kim et al., 2017 and 2019; Cho et al., 2021). Alloys and the gaps are unchecked.", "properties": {"barrier for holes": {"bar": "missed, with too few cases, an error in a change of 0.43 eV, against a bar of 0.35 and 0.73 for predicting no change, and an error in a value of 0.58 eV, against a bar of 0.17", "least_change_taken_as_resolved": "0.75 eV"}}, "failed": {"barrier for electrons": "an error in a change of 0.83 eV, against a bar of 0.13 and 0.27 for predicting no change"}}, "warnings": "An alloy is one small ordered cell, the interfaces are undoped, and the atoms don't vibrate. Whether a layer could be grown, or would relax its strain, separate or take another structure, is untested. Each bulk layer keeps a centre of inversion, so a ferroelectric is calculated unpolarised. The superlattice's free planes can polarise. In five junctions with a titanate, barring their moves in the plane changed the r²SCAN line-up by up to 0.05 eV. Relaxed in the DFT code's r²SCAN, eleven alloys' lattice constants lay from 0.1% below to 0.8% above the interpolated ones, so an alloy's strains can be out by that much. Two B cations in equal amounts are in rock-salt order, whose gap may be far from a random alloy's. The layers share an AO plane at one interface and a BO₂ plane at the other, and the barriers are the mean of the two. Those planes leave no charge even where the cations' valences differ, so any electron gas is left out.", "definitions": "The barrier for electrons is the second layer's conduction edge less the first's, and that for holes is the first's valence edge less the second's. Of the four methods, the last is the result, and the only one that the check against measurements speaks of. The substrate only sets the lattice in the plane. Strain is positive under tension, against a lattice that in an alloy is interpolated linearly between calculated ones.", "barriers_from_the_first_layer_into_the_second_eV": {"r²SCAN": {"electrons": 2.026, "holes": -0.449}, "HSE06": {"electrons": 2.077, "holes": -0.576}, "dielectric-dependent hybrid": {"electrons": 2.165, "holes": -0.427}, "that hybrid with spin–orbit coupling": {"electrons": 1.841, "holes": -0.447}}, "calculated_alignment": "staggered (type II)", "layers": [{"material": "PbSnO₃", "is_an_ordered_model_of_an_alloy": false, "strains_along_the_cell_vectors_in_the_plane_percent": [0.0, 0.0], "principal_strains_in_the_plane_percent": [0.0, 0.0], "strain_along_the_growth_percent": -0.24, "mean_bonds_A": {"Sn–O": 2.066}, "mean_B_O_B_angles_degrees": {"in the plane": 160.4, "across the plane": 159.3}, "electronic_permittivity_r2scan": 5.58, "share_of_exact_exchange": 0.179, "orbitals_of_the_edges_r2scan": {"valence": {"O 2p": 0.794, "Pb 6s": 0.194, "Pb 6p": 0.005}, "conduction": {"O 2s": 0.125, "O 2p": 0.263, "Sn 5s": 0.56, "Pb 6s": 0.045, "Pb 6p": 0.006}}, "gap_eV": {"r²SCAN": 2.191, "HSE06": 2.878, "dielectric-dependent hybrid": 3.022, "that hybrid with spin–orbit coupling": 3.003}, "structure_before_relaxing_A": {"symbols": ["O", "O", "O", "O", "O", "O", "O", "O", "O", "O", "O", "O", "Sn", "Sn", "Sn", "Sn", "Pb", "Pb", "Pb", "Pb"], "cell": [[5.759, 0.0, 0.0], [0.0, 5.759, 0.0], [0.0, 0.0, 8.144]], "positions": [[1.295775, 1.583725, -0.203611], [4.175275, 1.295775, 0.203611], [1.583725, 4.463225, -0.203611], [4.463225, 4.175275, 0.203611], [0.287934, 0.0, 2.036], [2.591566, 2.8795, 2.036], [1.295775, 1.583725, 4.275611], [4.175275, 1.295775, 3.868389], [1.583725, 4.463225, 4.275611], [4.463225, 4.175275, 3.868389], [-0.287934, 0.0, 6.108], [3.167434, 2.8795, 6.108], [0.0, 0.0, 0.0], [2.8795, 2.8795, 0.0], [0.0, 0.0, 4.072], [2.8795, 2.8795, 4.072], [2.8795, 0.0, 2.036], [0.0, 2.8795, 2.036], [2.8795, 0.0, 6.108], [0.0, 2.8795, 6.108]]}, "structure_after_relaxing_A": {"symbols": ["O", "O", "O", "O", "O", "O", "O", "O", "O", "O", "O", "O", "Sn", "Sn", "Sn", "Sn", "Pb", "Pb", "Pb", "Pb"], "cell": [[5.759, 0.0, 0.0], [0.0, 5.759, 0.0], [0.0, 0.0, 8.124748]], "positions": [[1.300225, 1.57681, 7.831419], [4.179725, 1.30269, 0.293329], [1.579275, 4.45631, 7.831419], [4.458775, 4.18219, 0.293329], [0.369822, 0.029134, 2.031187], [2.509678, 2.908634, 2.031187], [1.300225, 1.57681, 4.355703], [4.179725, 1.30269, 3.769045], [1.579275, 4.45631, 4.355703], [4.458775, 4.18219, 3.769045], [5.389178, -0.029134, 6.093561], [3.249322, 2.850366, 6.093561], [0.0, -0.0, 0.0], [2.8795, 2.8795, 0.0], [0.0, -0.0, 4.062374], [2.8795, 2.8795, 4.062374], [2.92934, -0.06949, 2.031187], [-0.04984, 2.81001, 2.031187], [2.82966, 0.06949, 6.093561], [0.04984, 2.94899, 6.093561]]}}, {"material": "Ca₀.₅Pb₀.₅HfO₃", "is_an_ordered_model_of_an_alloy": true, "strains_along_the_cell_vectors_in_the_plane_percent": [0.56, 0.56], "principal_strains_in_the_plane_percent": [0.56, 0.56], "strain_along_the_growth_percent": -0.32, "mean_bonds_A": {"Hf–O": 2.09}, "mean_B_O_B_angles_degrees": {"in the plane": 153.4, "across the plane": 151.2}, "electronic_permittivity_r2scan": 4.85, "share_of_exact_exchange": 0.206, "orbitals_of_the_edges_r2scan": {"valence": {"O 2p": 0.75, "Pb 6s": 0.24, "Pb 6p": 0.005}, "conduction": {"O 2s": 0.112, "O 2p": 0.12, "Hf 5s": 0.006, "Hf 6s": 0.019, "Hf 5d": 0.134, "Ca 4s": 0.094, "Pb 6p": 0.508}}, "gap_eV": {"r²SCAN": 3.769, "HSE06": 4.379, "dielectric-dependent hybrid": 4.759, "that hybrid with spin–orbit coupling": 4.397}, "structure_before_relaxing_A": {"symbols": ["O", "O", "O", "O", "O", "O", "O", "O", "O", "O", "O", "O", "Hf", "Hf", "Hf", "Hf", "Ca", "Pb", "Ca", "Pb"], "cell": [[5.759, 0.0, 0.0], [0.0, 5.759, 0.0], [0.0, 0.0, 8.072965]], "positions": [[1.295775, 1.583725, -0.201804], [4.175275, 1.295775, 0.201804], [1.583725, 4.463225, -0.201804], [4.463225, 4.175275, 0.201804], [0.287978, 0.0, 2.018241], [2.591522, 2.8795, 2.018241], [1.295775, 1.583725, 4.238287], [4.175275, 1.295775, 3.834678], [1.583725, 4.463225, 4.238287], [4.463225, 4.175275, 3.834678], [-0.287978, 0.0, 6.054724], [3.167478, 2.8795, 6.054724], [0.0, 0.0, 0.0], [2.8795, 2.8795, 0.0], [0.0, 0.0, 4.036483], [2.8795, 2.8795, 4.036483], [2.8795, 0.0, 2.018241], [0.0, 2.8795, 2.018241], [2.8795, 0.0, 6.054724], [0.0, 2.8795, 6.054724]]}, "structure_after_relaxing_A": {"symbols": ["O", "O", "O", "O", "O", "O", "O", "O", "O", "O", "O", "O", "Hf", "Hf", "Hf", "Hf", "Ca", "Pb", "Ca", "Pb"], "cell": [[5.759, 0.0, 0.0], [0.0, 5.759, 0.0], [0.0, 0.0, 8.073902]], "positions": [[1.254299, 1.624332, 7.733695], [4.069, 1.19329, 0.403806], [1.69, 4.56571, 7.670096], [4.504701, 4.134668, 0.340207], [0.54927, 0.00595, 2.018476], [2.450037, 3.111913, 2.018476], [1.254299, 1.624332, 4.377158], [4.069, 1.19329, 3.633145], [1.69, 4.56571, 4.440757], [4.504701, 4.134668, 3.696744], [5.20973, -0.00595, 6.055427], [3.308963, 2.647087, 6.055427], [-0.0, 0.0, -0.0], [2.8795, 2.8795, -0.0], [-0.0, 0.0, 4.036951], [2.8795, 2.8795, 4.036951], [2.925624, -0.215227, 2.018476], [-0.069856, 2.763407, 2.018476], [2.833376, 0.215227, 6.055427], [0.069856, 2.995593, 6.055427]]}}], "superlattice": {"thicknesses_A": {"Ca₀.₅Pb₀.₅HfO₃": 22.2, "PbSnO₃": 26.4}, "atoms_held": [1, 3, 6, 8, 11, 14, 17, 20, 23, 26, 29, 31, 34, 36, 39, 42, 45, 48, 51, 53, 56, 59, 63, 66, 70, 73, 76, 79, 82, 85, 89, 92, 95, 98, 102, 105, 108, 111, 115, 118], "structure_before_relaxing_A": {"symbols": ["O", "O", "O", "O", "O", "O", "O", "O", "O", "O", "O", "O", "O", "O", "O", "O", "O", "O", "O", "O", "O", "O", "O", "O", "O", "O", "O", "O", "O", "O", "O", "O", "O", "Hf", "Hf", "Hf", "Hf", "Hf", "Hf", "Hf", "Hf", "Hf", "Hf", "Hf", "Ca", "Ca", "Ca", "Pb", "Pb", "Pb", "Ca", "Ca", "Pb", "Pb", "Pb", "O", "O", "O", "O", "O", "O", "O", "O", "O", "O", "O", "O", "O", "O", "O", "O", "O", "O", "O", "O", "O", "O", "O", "O", "O", "O", "O", "O", "O", "O", "O", "O", "O", "O", "O", "O", "O", "O", "O", "Sn", "Sn", "Sn", "Sn", "Sn", "Sn", "Sn", "Sn", "Sn", "Sn", "Sn", "Sn", "Sn", "Pb", "Pb", "Pb", "Pb", "Pb", "Pb", "Pb", "Pb", "Pb", "Pb", "Pb", "Pb", "Pb"], "cell": [[5.759, 0.0, 0.0], [0.0, 5.759, 0.0], [0.0, 0.0, 48.608662]], "positions": [[1.254299, 1.624332, 48.268454], [1.254299, 1.624332, 7.733695], [1.254299, 1.624332, 15.807597], [4.069, 1.19329, 8.477708], [4.069, 1.19329, 16.55161], [1.69, 4.56571, 48.204855], [1.69, 4.56571, 7.670096], [1.69, 4.56571, 15.743998], [4.504701, 4.134668, 8.414109], [4.504701, 4.134668, 16.488011], [0.54927, 0.00595, 2.018476], [0.54927, 0.00595, 10.092378], [0.54927, 0.00595, 18.16628], [2.450037, 3.111913, 2.018476], [2.450037, 3.111913, 10.092378], [2.450037, 3.111913, 18.16628], [1.254299, 1.624332, 4.377158], [1.254299, 1.624332, 12.45106], [1.254299, 1.624332, 20.524962], [4.069, 1.19329, 3.633145], [4.069, 1.19329, 11.707047], [4.069, 1.19329, 19.780949], [1.69, 4.56571, 4.440757], [1.69, 4.56571, 12.514659], [1.69, 4.56571, 20.588561], [4.504701, 4.134668, 3.696744], [4.504701, 4.134668, 11.770646], [4.504701, 4.134668, 19.844548], [5.20973, 5.75305, 6.055427], [5.20973, 5.75305, 14.129329], [3.308963, 2.647087, 6.055427], [3.308963, 2.647087, 14.129329], [3.308963, 2.647087, 22.203231], [0.0, 0.0, -0.0], [0.0, 0.0, 8.073902], [0.0, 0.0, 16.147804], [2.8795, 2.8795, 8.073902], [2.8795, 2.8795, 16.147804], [0.0, 0.0, 4.036951], [0.0, 0.0, 12.110853], [0.0, 0.0, 20.184755], [2.8795, 2.8795, 4.036951], [2.8795, 2.8795, 12.110853], [2.8795, 2.8795, 20.184755], [2.925624, 5.543773, 2.018476], [2.925624, 5.543773, 10.092378], [2.925624, 5.543773, 18.16628], [5.689144, 2.763407, 2.018476], [5.689144, 2.763407, 10.092378], [5.689144, 2.763407, 18.16628], [2.833376, 0.215227, 6.055427], [2.833376, 0.215227, 14.129329], [0.069856, 2.995593, 6.055427], [0.069856, 2.995593, 14.129329], [0.069856, 2.995593, 22.203231], [1.300225, 1.57681, 23.941088], [1.300225, 1.57681, 32.065837], [1.300225, 1.57681, 40.190584], [4.179725, 1.30269, 24.527746], [4.179725, 1.30269, 32.652494], [4.179725, 1.30269, 40.777242], [4.179725, 1.30269, 0.293329], [1.579275, 4.45631, 23.941088], [1.579275, 4.45631, 32.065837], [1.579275, 4.45631, 40.190584], [4.458775, 4.18219, 24.527746], [4.458775, 4.18219, 32.652494], [4.458775, 4.18219, 40.777242], [4.458775, 4.18219, 0.293329], [0.369822, 0.029134, 26.265604], [0.369822, 0.029134, 34.390352], [0.369822, 0.029134, 42.5151], [2.509678, 2.908634, 26.265604], [2.509678, 2.908634, 34.390352], [2.509678, 2.908634, 42.5151], [1.300225, 1.57681, 28.59012], [1.300225, 1.57681, 36.714868], [1.300225, 1.57681, 44.839617], [4.179725, 1.30269, 28.003462], [4.179725, 1.30269, 36.12821], [4.179725, 1.30269, 44.252959], [1.579275, 4.45631, 28.59012], [1.579275, 4.45631, 36.714868], [1.579275, 4.45631, 44.839617], [4.458775, 4.18219, 28.003462], [4.458775, 4.18219, 36.12821], [4.458775, 4.18219, 44.252959], [5.389178, 5.729866, 22.20323], [5.389178, 5.729866, 30.327978], [5.389178, 5.729866, 38.452726], [5.389178, 5.729866, 46.577474], [3.249322, 2.850366, 30.327978], [3.249322, 2.850366, 38.452726], [3.249322, 2.850366, 46.577474], [0.0, 0.0, 24.234418], [0.0, 0.0, 32.359166], [0.0, 0.0, 40.483914], [2.8795, 2.8795, 24.234418], [2.8795, 2.8795, 32.359166], [2.8795, 2.8795, 40.483914], [2.8795, 2.8795, -0.0], [0.0, 0.0, 28.296792], [0.0, 0.0, 36.42154], [0.0, 0.0, 44.546288], [2.8795, 2.8795, 28.296792], [2.8795, 2.8795, 36.42154], [2.8795, 2.8795, 44.546288], [2.92934, 5.68951, 26.265604], [2.92934, 5.68951, 34.390352], [2.92934, 5.68951, 42.5151], [5.70916, 2.81001, 26.265604], [5.70916, 2.81001, 34.390352], [5.70916, 2.81001, 42.5151], [2.82966, 0.06949, 22.20323], [2.82966, 0.06949, 30.327978], [2.82966, 0.06949, 38.452726], [2.82966, 0.06949, 46.577474], [0.04984, 2.94899, 30.327978], [0.04984, 2.94899, 38.452726], [0.04984, 2.94899, 46.577474]]}, "structure_after_relaxing_A": {"symbols": ["O", "O", "O", "O", "O", "O", "O", "O", "O", "O", "O", "O", "O", "O", "O", "O", "O", "O", "O", "O", "O", "O", "O", "O", "O", "O", "O", "O", "O", "O", "O", "O", "O", "Hf", "Hf", "Hf", "Hf", "Hf", "Hf", "Hf", "Hf", "Hf", "Hf", "Hf", "Ca", "Ca", "Ca", "Pb", "Pb", "Pb", "Ca", "Ca", "Pb", "Pb", "Pb", "O", "O", "O", "O", "O", "O", "O", "O", "O", "O", "O", "O", "O", "O", "O", "O", "O", "O", "O", "O", "O", "O", "O", "O", "O", "O", "O", "O", "O", "O", "O", "O", "O", "O", "O", "O", "O", "O", "O", "Sn", "Sn", "Sn", "Sn", "Sn", "Sn", "Sn", "Sn", "Sn", "Sn", "Sn", "Sn", "Sn", "Pb", "Pb", "Pb", "Pb", "Pb", "Pb", "Pb", "Pb", "Pb", "Pb", "Pb", "Pb", "Pb"], "cell": [[5.759, 0.0, 0.0], [0.0, 5.759, 0.0], [0.0, 0.0, 48.608662]], "positions": [[1.247354, 1.642162, 48.337403], [1.254299, 1.624332, 7.733695], [1.24508, 1.629526, 15.802625], [4.069, 1.19329, 8.477708], [4.057585, 1.182879, 16.543835], [1.626289, 4.507027, 48.33576], [1.69, 4.56571, 7.670096], [1.687906, 4.565366, 15.753589], [4.504701, 4.134668, 8.414109], [4.49887, 4.136209, 16.479301], [0.518796, 0.022975, 2.02601], [0.54927, 0.00595, 10.092378], [0.536583, 0.030329, 18.153787], [2.462081, 3.089568, 2.01965], [2.450037, 3.111913, 10.092378], [2.45955, 3.09168, 18.160647], [1.239708, 1.631534, 4.37274], [1.254299, 1.624332, 12.45106], [1.188419, 1.687048, 20.433809], [4.050132, 1.174537, 3.641965], [4.069, 1.19329, 11.707047], [4.06688, 1.199962, 19.789774], [1.690983, 4.5677, 4.419134], [1.69, 4.56571, 12.514659], [1.658408, 4.547539, 20.443467], [4.510494, 4.123242, 3.717454], [4.504701, 4.134668, 11.770646], [4.47215, 4.161017, 19.852178], [5.20783, 5.758872, 6.059698], [5.20973, 5.75305, 14.129329], [3.304627, 2.642333, 6.053231], [3.308963, 2.647087, 14.129329], [3.212073, 2.91934, 22.232648], [-0.005915, 0.003163, 0.025868], [0.0, 0.0, 8.073902], [-0.008933, 0.000162, 16.138062], [2.8795, 2.8795, 8.073902], [2.885545, 2.873221, 16.142884], [-0.013438, 0.001436, 4.047146], [0.0, 0.0, 12.110853], [0.000598, -0.014549, 20.15416], [2.883604, 2.872007, 4.037107], [2.8795, 2.8795, 12.110853], [2.88007, 2.838744, 20.17084], [2.903505, 5.530685, 2.016096], [2.925624, 5.543773, 10.092378], [2.914767, 5.514106, 18.158149], [5.705757, 2.778441, 1.998347], [5.689144, 2.763407, 10.092378], [5.71903, 2.758736, 18.177534], [2.830874, 0.212961, 6.04968], [2.833376, 0.215227, 14.129329], [0.0683, 2.992838, 6.051598], [0.069856, 2.995593, 14.129329], [0.07753, 2.862317, 22.268104], [1.305291, 1.575518, 23.964861], [1.300225, 1.57681, 32.065837], [1.300354, 1.578041, 40.192646], [4.214628, 1.330086, 24.572943], [4.179725, 1.30269, 32.652494], [4.184219, 1.30689, 40.776996], [4.087179, 1.24079, 0.379086], [1.572146, 4.442765, 23.954164], [1.579275, 4.45631, 32.065837], [1.581932, 4.459002, 40.191459], [4.434127, 4.208032, 24.562624], [4.458775, 4.18219, 32.652494], [4.455046, 4.188199, 40.775642], [4.435926, 4.190333, 0.336864], [0.378141, 0.038405, 26.280718], [0.369822, 0.029134, 34.390352], [0.376046, 0.036085, 42.514464], [2.507915, 2.922918, 26.283054], [2.509678, 2.908634, 34.390352], [2.512108, 2.933216, 42.514197], [1.308419, 1.569251, 28.601956], [1.300225, 1.57681, 36.714868], [1.299187, 1.588469, 44.832658], [4.195248, 1.3134, 28.011672], [4.179725, 1.30269, 36.12821], [4.196938, 1.320157, 44.23274], [1.57502, 4.448023, 28.604006], [1.579275, 4.45631, 36.714868], [1.589184, 4.460416, 44.844277], [4.445876, 4.195234, 28.011679], [4.458775, 4.18219, 36.12821], [4.457995, 4.187405, 44.249838], [5.429832, 5.789563, 22.227833], [5.389122, 5.727297, 30.333234], [5.389178, 5.729866, 38.452726], [5.428194, 5.770323, 46.567467], [3.251972, 2.847815, 30.333924], [3.249322, 2.850366, 38.452726], [3.263404, 2.90247, 46.581565], [-0.002591, -0.009156, 24.254691], [0.0, 0.0, 32.359166], [0.000738, -0.000584, 40.482913], [2.891765, 2.863308, 24.260781], [2.8795, 2.8795, 32.359166], [2.880199, 2.878257, 40.483547], [2.86992, 2.865745, 0.014691], [0.004348, -0.003817, 28.306682], [0.0, 0.0, 36.42154], [-0.001647, 0.000226, 44.542691], [2.880614, 2.876165, 28.308067], [2.8795, 2.8795, 36.42154], [2.888792, 2.871194, 44.545686], [2.940467, 5.666635, 26.288717], [2.92934, 5.68951, 34.390352], [2.929525, 5.665808, 42.508347], [5.70985, 2.787388, 26.288088], [5.70916, 2.81001, 34.390352], [5.709147, 2.79545, 42.50978], [2.826902, -0.070272, 22.227089], [2.832267, 0.067313, 30.33495], [2.82966, 0.06949, 38.452726], [2.825056, -0.009872, 46.586798], [0.050946, 2.946666, 30.334758], [0.04984, 2.94899, 38.452726], [0.06035, 2.916028, 46.539675]]}}, "run_times": ["r²SCAN relaxation of a strained layer in the DFT code, 4 runs (20 atoms): 55 to 116 s each on 16 vCPUs (AMD EPYC).", "r²SCAN bands and permittivity of a strained layer in the DFT code, 2 runs (20 atoms): 135 to 136 s each on 16 vCPUs (AMD EPYC).", "r²SCAN, HSE06, dielectric-dependent hybrid and spin–orbit levels of a strained layer in the DFT code, 2 runs (20 atoms): 162 to 288 s each on 16 vCPUs (AMD EPYC).", "r²SCAN relaxation of the superlattice (120 atoms): 378 s on 16 vCPUs (Intel Xeon)."]}